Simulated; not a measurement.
{"formula": "Eu2NbVO6", "space_group": "P2_1/c", "property": "magnetic ground state among collinear orders", "method": {"name": "r²SCAN+U (U = 1 eV on V)", "program": "dft", "known_error": "On oxides and halides with a U in our tests, it told rightly whether a magnet has a net moment or is an antiferromagnet in 158 of 184, missed measured ordered moments by 0.3 μB on average, and gave an order to 10 of 11 that really have none. Its competing phases and elements may have used any of our builds. Put on one zero, their energies agreed within 0.13 meV per atom in nine of ten, but about one magnetic run in fifty ended in another state."}, "notes": ["The moments are spins alone, and a site's is that within a sphere whose radius is about 0.4 of its atom's shortest bond.", "r²SCAN can make the volume of a compound of divalent Eu 5% too small.", "r²SCAN puts europium's filled 4f states too high, so the real gap may be much wider than r²SCAN's."], "caution": "Some of these results are doubtful; see the notes after them.", "values": {"magnetic_order": "antiferromagnetic", "kind_of_order_is_decided_in_this_method": true, "net_moment_μB_per_formula_unit": 0.0, "site_moments_μB": {"Eu": [6.5, -6.5], "V": [1.79, -1.79]}, "list_of_orders": [{"order": "the ground state's order (spins opposed in 2/3 of the V–V pairs at 5.58 Å, all at 5.60 Å, none at 5.65 Å, all of the Eu–Eu pairs at 3.89 Å and none at 3.92 Å)", "energy_meV_per_magnetic_atom": -11.2}, {"order": "spins opposed in all of the V–V pairs at 5.58 Å, none at 5.60 Å, none at 5.65 Å, all of the Eu–Eu pairs at 3.89 Å and none at 3.92 Å", "energy_meV_per_magnetic_atom": -10.5}, {"order": "spins opposed in 1/3 of the V–V pairs at 5.58 Å, half at 5.60 Å, all at 5.65 Å, half of the Eu–Eu pairs at 3.89 Å and all at 3.92 Å", "energy_meV_per_magnetic_atom": -9.8}, {"order": "parallel spins", "energy_meV_per_magnetic_atom": 0}, {"order": "Eu opposed to V", "energy_meV_per_magnetic_atom": 27}]}, "structure": {"cell": {"a": 5.559, "b": 5.65, "c": 9.636, "beta": 125.02}, "sites": [["Eu", "4e", 0.263, 0.0445, 0.7527], ["Nb", "2a", 0, 0, 0], ["V", "2d", 0.5, 0, 0.5], ["O", "4e", 0.1713, 0.0176, 0.2468], ["O", "4e", 0.2501, 0.7177, 0.0412], ["O", "4e", 0.323, 0.2094, 0.039]], "relaxed_in": "r²SCAN+U (U = 1 eV on V)", "starting_structure": "a guess, made by putting other elements into another crystal's structure, and relaxing or resizing it with learned potentials"}, "ground_state": {"method": "r²SCAN+U", "program": "dft", "energy_above_hull_meV_per_atom": 0}, "notes_on_the_results": {"notes": ["By their coarse meshes of k-points, the list's energies can be several meV off.", "The lowest calculated mixture of competing phases rests on the fitted energy of V, with which that metal's compounds are usually off by 0.1 eV for each of its atoms, and seldom by over 0.3. Alloys and other metal-rich compounds of V are left out in r²SCAN+U, and one of them might lower the mixture.", "V spins are parallel out to 5.56 Å, and opposed in all of the V–V pairs at 5.59 Å and in none at 5.65 Å. Eu spins are opposed in all of the Eu–Eu pairs at 3.88 Å and in none at 3.94 Å. The spins form alternating (1 0 −1) layers, 2.8 Å apart.", "This is the lowest state found from 20 collinear starts. The list's distances and energies, per Eu or V atom, are from rougher runs with fewer k-points, on the structure relaxed from parallel spins. With the two compared states relaxed and with the full k-points, this state lies 11.7 meV per Eu or V atom below parallel spins. The list leaves out further states, from −9.1 up.", "The electrons with a U may settle in several states, and this is the lowest that a search found in this cell."]}}